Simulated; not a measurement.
{"material": "perovskite SrHfO₃ with 1 W for Hf and 1 Sr vacancy in 8 formula units, in the lowest arrangement found, stress-free", "wanted": "its permittivity, soft modes and gap, as a capacitor's dielectric", "series": ["perovskite SrMO₃ with 1 W for M and 1 Sr vacancy in 8 formula units, in the lowest arrangement found, stress-free: M changes", "perovskite AHfO₃ with 1 W for Hf and 1 A vacancy in 8 formula units, in the lowest arrangement found, stress-free: A changes"], "method": "Plane-wave PAW DFT in VASP 6.6.1 (a patched build, r10), at 0 K and without spin, in a neutral periodic cell, Sr₇Hf₇WO₂₄. It has a cutoff of 600 eV, mostly the GW potentials, a correction for Pulay stress, and 8 k-points, moved a quarter of a step off Γ. The learned potential PET-MAD searched for distortions from 34 shaken starts, and PBEsol relaxed its lowest 3 minima and went on from the lowest. Each functional relaxed the atoms and the lattice itself, and went on downhill wherever a vibration at Γ was unstable, alone or with a strain, whose stiffness was taken from the learned potential. So only distortions with this cell's period were tried. Force constants are by central differences: along all 114 directions in PBEsol, and along the soft and polar ones (21 in r²SCAN+rVV10 and 22 in the LDA) in the others, with PBEsol's between the rest. Optical permittivities and Born charges are by perturbation theory, which VASP doesn't have for meta-GGAs. So each permittivity that is labelled r²SCAN+rVV10 has that functional's structure and forces, but PBEsol's optical part and Born charges on that structure. For fields of 1 MV/cm, the atoms are relaxed at fixed strain under the field's forces on their zero-field Born charges, with the symmetry that the field leaves. Gaps are on a finer mesh through Γ. A hybrid's is for the r²SCAN+rVV10 structure, as PBEsol's gap there plus the hybrid's change from it on a coarse mesh. The dielectric-dependent hybrid is PBE0 with its share of exact exchange set to 1 over PBEsol's mean optical permittivity there.", "definitions": "Permittivities are relative and at fixed strain, for one domain with classical ions at 0 K, and have no part from moving walls, hopping defects or carriers. a, b and c are the conventional axes of the ideal perovskite structure, as this cell deforms them. Where it shears them, values along a, b and c are along the three perpendicular directions that lie nearest to them. A mean is a third of the trace. A numerical range is for every force constant being 0.1 eV/Å² stiffer or softer, and a permittivity is given as over a value where a direction that carries a dipole is too flat to resolve. The permittivity between two fields is the change in electric displacement over the change in field, each applied to the relaxed cell. An axis's soft mode is the lowest transverse vibration that gives at least a tenth of the ions' permittivity along it, or else the one that gives most. Where several give about a tenth, a slight change in the forces can change which that is. A negative frequency is an imaginary one. A polar distortion is one that allows a polarisation which the ions on their ideal sites wouldn't, and may be only a dopant's off-centring. Shifts are from the nearest ideal sites, less the anions' mean shift. Their polarisation has no part from the electrons, and includes that of the atoms that move around a dopant or vacancy, which isn't ferroelectricity. Space groups hold within 0.012 Å, and coordinations are Hoppe's effective ones. A cell's framework is the bonds of the cations on Hf's sites, up to 1.3 times each one's mean length. The cell counts as its phase while it keeps most of the ideal framework's bonds, gains few others, and keeps roughly its shape, so it may be tilted, distorted, or rebuilt around a dopant.", "known_errors": ["Against measurements, where the first method is judged by marks that were set beforehand. In these checks alone, a cell with any polar distortion counts as having a 1/ε of 0, since none of the measured crystals is ferroelectric.", "1/ε of zirconates, hafnates, scandates and like perovskites at room temperature, in r²SCAN+rVV10, PBEsol and the LDA: 22 values are off by a mean 10%, 13% and 11%, or with signs −2.5%, −8% and −2.3% (mark 20%). That passes.", "1/ε between undoped oxides or their axes, in r²SCAN+rVV10, PBEsol and the LDA: 20 changes are off by 23%, 24% and 26% of their mean size (mark 50%); the sign is right in 20, 20 and 20 of 20 (mark 80%). That passes. Scored again afterwards, with each polar cell's own permittivity: 20 changes are off by 24%, 26% and 26% of their mean size; the sign is right in 20, 19 and 20 of 20.", "1/ε with doping or alloying, in rutile, perovskites and MgO, where Al in rutile has only a sign, in r²SCAN+rVV10, PBEsol and the LDA: 7 changes are off by 132%, 122% and 136% of their mean size (mark 50%); the sign is right in 8, 5 and 7 of 10 (mark 80%). That misses. Scored again afterwards, with each polar cell's own permittivity: 7 changes are off by 62%, 72% and 63% of their mean size; the sign is right in 8, 6 and 7 of 10.", "The permittivity in a field has no check against measurements for such oxides.", "Undoped oxides' soft modes at room temperature, in r²SCAN+rVV10, PBEsol and the LDA: 11 values are off by a mean 17%, 27% and 15%, or with signs −14%, −27% and −9% (mark 15%). That misses.", "Undoped oxides' lattice constants at room temperature, in r²SCAN+rVV10, PBEsol and the LDA: 12 values are off by a mean 0.2%, 0.3% and 1.2%, or with signs −0.2%, −0.3% and −1.2% (mark 0.5%). That passes.", "Undoped oxides' optical permittivity, which for the first method is PBEsol's on its structure, in r²SCAN+rVV10, PBEsol and the LDA: 7 values are off by a mean 15%, 16% and 15%, or with signs 15%, 16% and 15% (mark 10%). That misses.", "Undoped oxides' gaps, mostly optical ones, in HSE06, the dielectric-dependent hybrid, r²SCAN+rVV10, PBEsol and the LDA: 18 values are off by a mean 8%, 6%, 29%, 42% and 40%, or with signs −2.6%, 3.0%, −29%, −42% and −40% (mark 10%); 11 changes are off by 38%, 20%, 38%, 48% and 43% of their mean size (mark 50%); the sign is right in 10, 11, 10, 9 and 10 of 11 (mark 80%). That passes.", "A ferroelectric cell's permittivity is that of one frozen domain. So a dopant or strain that makes it more polar can lower it here, and yet raise it at room temperature, by bringing the Curie point nearer. No such permittivity has a check against measurements.", "A finer k-mesh moved a soft mode's force constant by up to 0.1 eV/Å² in rutile, anatase and SrTiO₃, which is about 3% of a permittivity of 100, and 30% of one of 1,000. Equivalent axes can differ by as much. Four cases were repeated whole on finer meshes, which moved their gaps by under 1%.", "In the first 63 repeats in Quantum ESPRESSO, with other potentials, PBEsol's 1/ε differed by a median 3%. Soft crystals differed more: KTaO₃'s permittivity was about 330 here and 2,500 there, and BaO's 109 and 75.", "A doped cell is one arrangement, and not an average over them. So the arrangement, and the cell's shape, can decide the sign of a change, and of a trend with the share.", "The learned potential slightly favours polar forms. Of the first 135 cells that were searched again from another seed, two ended lower, by 1 and 4 meV per formula unit. "], "doubts": ["Some of these results are doubtful; see the notes after them."], "static_permittivity_along_a_b_c": {"r²SCAN+rVV10": [32.5, 36.4, 39.4], "PBEsol": [33.8, 39.2, 44.1], "LDA": [29.7, 34.7, 37.8]}, "mean_static_permittivity": {"r²SCAN+rVV10": 36.1, "PBEsol": 39.0, "LDA": 34.1}, "principal_static_permittivities": {"r²SCAN+rVV10": [30.5, 38.3, 39.6], "PBEsol": [31.9, 40.9, 44.3], "LDA": [28.3, 36.0, 37.9]}, "optical_permittivity_along_a_b_c": {"PBEsol on the r²SCAN+rVV10 structure": [4.63, 4.57, 4.58], "PBEsol": [4.64, 4.58, 4.59], "LDA": [4.67, 4.61, 4.62]}, "along c (the most polarisable axis in PBEsol)": {"static_permittivity's_numerical_range": {"r²SCAN+rVV10": [38.1, 40.8], "PBEsol": [42.4, 46.1], "LDA": [36.5, 39.2]}, "permittivity_between_fields_of_±1_MV_per_cm": {"r²SCAN+rVV10": 38.9, "PBEsol": 43.7, "LDA": 37.5}, "polarisation_gained_in_each_field_uC_per_cm2": {"r²SCAN+rVV10": [3.46, 3.25], "PBEsol": [3.93, 3.63], "LDA": [3.31, 3.16]}, "energy_stored_in_each_field_J_per_cm3": {"r²SCAN+rVV10": [1.73, 1.59], "PBEsol": [1.97, 1.78], "LDA": [1.66, 1.55]}}, "soft_mode_along_a_b_c_per_cm": {"r²SCAN+rVV10": [245, 218, 67], "PBEsol": [96, 210, 63], "LDA": [168, 215, 70]}, "its_share_of_the_ions'_permittivity": {"r²SCAN+rVV10": [0.07, 0.09, 0.14], "PBEsol": [0.07, 0.1, 0.11], "LDA": [0.08, 0.09, 0.09]}, "the_cell's_lowest_and_highest_optical_vibration_per_cm": {"PBEsol": [62, 849]}, "gap_eV": {"r²SCAN+rVV10": 2.88, "PBEsol": 2.53, "LDA": 2.5, "HSE06": 3.89, "dielectric-dependent hybrid": 4.38}, "dielectric-dependent_hybrid's_share_of_exact_exchange": 0.218, "space_group": {"r²SCAN+rVV10": "P1, with a polar distortion", "PBEsol": "P1, with a polar distortion", "LDA": "P1, with a polar distortion"}, "a_b_c_A": {"r²SCAN+rVV10": [4.066, 4.052, 4.044], "PBEsol": [4.064, 4.049, 4.041], "LDA": [4.031, 4.013, 4.006]}, "angles_deg": {"r²SCAN+rVV10": [89.8, 89.8, 90.0], "PBEsol": [89.8, 89.8, 90.2], "LDA": [89.8, 89.8, 90.2]}, "volume_per_formula_unit_A3": {"r²SCAN+rVV10": 66.63, "PBEsol": 66.49, "LDA": 64.82}, "mean_polar_shift_of_Hf_along_a_b_c_A": {"r²SCAN+rVV10": [-0.03, -0.011, -0.011], "PBEsol": [-0.033, -0.012, -0.012], "LDA": [-0.034, -0.01, -0.012]}, "polarisation_of_the_ions'_shifts_by_formal_charges_uC_per_cm2": {"r²SCAN+rVV10": 5.4, "PBEsol": 5.9, "LDA": 6.2}, "mean_angle_at_the_anions_that_join_octahedra_deg": {"r²SCAN+rVV10": 160.7, "PBEsol": 159.8, "LDA": 158.8}, "what_explains_them_in_r²SCAN+rVV10": {"by_element": {"Sr": {"mean_bond_A": 2.706, "shortest_bond_A": 2.467, "coordination": 9.0, "largest_shift_A": 0.19, "mean_PBEsol_born_charge_along_a_b_c_e": [2.53, 2.51, 2.48]}, "Hf": {"mean_bond_A": 2.07, "shortest_bond_A": 2.027, "coordination": 5.9, "largest_shift_A": 0.09, "mean_PBEsol_born_charge_along_a_b_c_e": [5.98, 5.84, 5.88]}, "W": {"mean_bond_A": 1.93, "shortest_bond_A": 1.904, "coordination": 6.0, "largest_shift_A": 0.03, "mean_PBEsol_born_charge_along_a_b_c_e": [7.91, 7.97, 8.15]}, "O": {"largest_shift_A": 0.46, "mean_PBEsol_born_charge_along_a_b_c_e": [-2.81, -2.77, -2.78]}}, "framework's_bonds": {"ideal": 48, "lost": 0, "new": 0}, "valence_edge": {"over_the_mean_potential_at_the_oxygen_cores_eV": 121.93, "elements'_shares": {"O": 0.95}}, "conduction_edge": {"over_the_mean_potential_at_the_oxygen_cores_eV": 124.81, "elements'_shares": {"W": 0.61, "O": 0.2, "Hf": 0.17}}}, "changes": {"from": "perovskite SrHfO₃, stress-free", "1000 over the mean static permittivity": {"r²SCAN+rVV10": -8.7, "PBEsol": -7.7, "LDA": -6.6, "methods_agree_on_the_sign": "yes"}, "the permittivity between fields of ±1 MV/cm along the most polarisable axis": {"r²SCAN+rVV10": 10.8, "PBEsol": 12.3, "LDA": 8.3, "methods_agree_on_the_sign": "yes"}, "the gap, in eV": {"r²SCAN+rVV10": -1.9, "PBEsol": -1.65, "LDA": -1.64, "HSE06": -1.97, "dielectric-dependent hybrid": -2.01, "methods_agree_on_the_sign": "yes"}}, "r²SCAN+rVV10_structure": {"cell_A": [[8.133, -0.001, 0.015], [-0.001, 8.104, 0.014], [0.015, 0.014, 8.088]], "fractional_positions": {"Sr": "0.9996 0.9954 0.9965; 0.0125 0.9800 0.5028; 0.9868 0.5095 0.9918; 0.4819 0.0070 0.9967; 0.5047 0.9963 0.5053; 0.4850 0.5143 0.9971; 0.5024 0.4916 0.5031", "Hf": "0.2411 0.2538 0.2520; 0.2465 0.2523 0.7482; 0.2483 0.7463 0.2525; 0.2480 0.7456 0.7475; 0.7541 0.2518 0.7457; 0.7493 0.7456 0.2516; 0.7492 0.7485 0.7463", "W": "0.7488 0.2484 0.2507", "O": "0.2846 0.2778 0.0029; 0.9857 0.2638 0.2176; 0.2352 0.0030 0.2113; 0.2355 0.2036 0.4989; 0.9993 0.2671 0.7964; 0.2289 0.9997 0.7882; 0.2202 0.7084 0.0011; 0.9975 0.7529 0.2728; 0.2930 0.4979 0.2757; 0.2805 0.7913 0.4997; 0.9991 0.7381 0.7301; 0.2956 0.4987 0.7280; 0.7269 0.2182 0.0136; 0.5148 0.2309 0.2734; 0.7683 0.0138 0.2786; 0.7648 0.2753 0.4838; 0.5045 0.2209 0.7258; 0.7778 0.0027 0.7145; 0.7812 0.7728 0.0011; 0.5014 0.7764 0.2117; 0.7293 0.4865 0.2182; 0.6977 0.7338 0.4977; 0.4997 0.7815 0.7865; 0.7203 0.4982 0.7850"}}, "notes_on_the_results": {"doubts": ["In r²SCAN+rVV10, PBEsol and the LDA the cell is polar, so its permittivity may be a frozen ferroelectric's, and far from that at room temperature."]}, "run_times": ["a search with the learned potential PET-MAD (39 atoms): 196 s on 16 vCPUs (Intel Xeon).", "PBEsol relaxation in VASP, 4 runs (39 atoms): 262 to 469 s each on 32 vCPUs (AMD EPYC).", "PBEsol forces on displaced atoms in VASP, 13 runs (39 atoms): 1,466 to 2,397 s each on 32 vCPUs (AMD EPYC).", "r²SCAN+rVV10 relaxation in VASP, 2 runs (39 atoms): 876 to 1,530 s each on 32 vCPUs (AMD EPYC).", "PBEsol permittivity and Born charges by perturbation theory in VASP, 2 runs (39 atoms): 924 to 1,776 s each on 32 vCPUs (AMD EPYC, Intel Xeon).", "r²SCAN+rVV10 forces on displaced atoms in VASP, 9 runs (39 atoms): 592 to 1,587 s each on 32 vCPUs (AMD EPYC, Intel Xeon).", "r²SCAN+rVV10 relaxation under constant forces in VASP, 3 runs (39 atoms): 982 to 1,394 s each on 32 vCPUs (AMD EPYC, Intel Xeon).", "r²SCAN+rVV10 levels on a fine mesh in VASP (39 atoms): 921 s on 32 vCPUs (AMD EPYC).", "PBEsol relaxation under constant forces in VASP, 2 runs (39 atoms): 368 to 486 s each on 32 vCPUs (AMD EPYC, Intel Xeon).", "PBEsol levels on a fine mesh in VASP, 2 runs (39 atoms): 482 to 525 s each on 32 vCPUs (AMD EPYC, Intel Xeon).", "LDA relaxation in VASP (39 atoms): 276 s on 32 vCPUs (Intel Xeon).", "LDA forces on displaced atoms in VASP, 4 runs (39 atoms): 272 to 1,616 s each on 32 vCPUs (AMD EPYC, Intel Xeon).", "LDA permittivity and Born charges by perturbation theory in VASP (39 atoms): 980 s on 32 vCPUs (AMD EPYC).", "LDA relaxation under constant forces in VASP, 2 runs (39 atoms): 296 to 469 s each on 32 vCPUs (AMD EPYC).", "LDA levels on a fine mesh in VASP (39 atoms): 365 s on 32 vCPUs (Intel Xeon).", "HSE06 single point in VASP (39 atoms): 1,098 s on 32 vCPUs (Intel Xeon).", "dielectric-dependent hybrid single point in VASP (39 atoms): 1,369 s on 32 vCPUs (Intel Xeon)."]}